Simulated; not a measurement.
{"formula": "Ba2Cu4Zn5", "space_group": "C2/m", "property": "relaxed structure and formation energy", "method": {"name": "r²SCAN", "program": "dft", "known_error": "On alloys and other crystals with few anions or none in our tests, it missed measured formation enthalpies by 0.05 eV per atom and volumes by 1.5% on average. Its competing phases and elements may have used any of our builds. Put on one zero, their energies agreed within 0.13 meV per atom in nine of ten, but about one magnetic run in fifty ended in another state."}, "notes": ["A learned potential took the relaxation's first steps, and DFT finished it. No distortion of lower symmetry was looked for, except any that an order of spins or orbitals brings, so the crystal may be unstable against one.", "The hull is built from a list of measured and predicted phases of these elements, in the same method. Most of those were relaxed by a learned potential and then loosely by DFT, which in a few left the potential's cell as it was.", "In our tests the cohesive energies of 22 transition metals missed by 0.4 eV per atom on average, and a compound carries its elements' errors in proportion.", "The states at the Fermi level are averaged over about 0.1 eV.", "A label such as Cu1 counts that element's sites, in the structure's order.", "The formation energy is relative to bcc Ba, fcc Cu and hcp Zn.", "Our list of phases has no other structure of this formula, so none was compared."], "values": {"formation_energy_eV_per_atom": -0.088, "energy_above_hull_meV_per_atom": 91, "cohesive_energy_eV_per_atom": 2.54, "band_gap_eV": 0.0, "states_at_fermi_level_per_eV_per_atom": 0.43, "unenhanced_sommerfeld_coefficient_mJ_per_K2_per_mol_of_atoms": 1.01, "density_g_per_cm3": 6.38, "volume_Å3_per_atom": 20.26, "magnetic_order": "none", "dimensions_of_bonding": 3, "is_polar": false, "nearest_neighbours_Å": {"Cu–Cu": 2.33, "Cu–Zn": 2.46, "Ba–Cu": 3.2}, "neighbours": {"Ba": "6 Cu (1 at 3.20, 2 at 3.23 and 3 at 3.31 Å), 10 Zn at 3.50 to 3.78 Å and 2 Ba at 3.90 Å", "Cu1": "1 Cu at 2.40 Å, 5 Zn (2 at 2.46, 1 at 2.63 and 2 at 2.70 Å) and 3 Ba at 3.31 Å [2 more Cu at 3.14 Å]", "Cu2": "2 Cu at 2.33 and 2.40 Å, 4 Zn (2 at 2.50 and 2 at 2.56 Å) and 3 Ba (1 at 3.20 and 2 at 3.23 Å)", "Zn1": "2 Cu at 2.63 Å, 4 Zn at 2.68 Å and 4 Ba at 3.68 Å", "Zn2": "4 Cu at 2.46 to 2.70 Å, 3 Zn (1 at 2.68, 1 at 2.71 and 1 at 2.79 Å) and 4 Ba at 3.50 to 3.78 Å [1 more Zn at 3.58 Å]"}, "lowest_mixture_of_other_formulas": [{"formula": "BaCu2Zn3", "space_group": "Cmcm", "share_of_atoms": 0.818, "formation_energy_eV_per_atom": -0.19, "structure_is_from": "Alexandria"}, {"formula": "BaCu2Zn", "space_group": "R-3m", "share_of_atoms": 0.182, "formation_energy_eV_per_atom": -0.129, "structure_is_from": "Alexandria"}], "energy_above_that_mixture_meV_per_atom": 91}, "structure": {"cell": {"a": 12.959, "b": 5.499, "c": 7.862, "beta": 127.29}, "sites": [["Ba", "4i", 0.27, 0, 0.6944], ["Cu", "4i", 0.2249, 0, 0.0661], ["Cu", "4i", 0.394, 0, 0.4446], ["Zn", "2a", 0, 0, 0], ["Zn", "8j", 0.0529, 0.2537, 0.7699]], "relaxed_in": "r²SCAN", "before_relaxation": {"source": "a calculated one from the Alexandria database", "space_group": "C2/m", "cell": {"a": 13.097, "b": 5.561, "c": 8.063, "beta": 127.58}, "sites": [["Ba", "4i", 0.2741, 0, 0.7038], ["Cu", "4i", 0.2248, 0, 0.0647], ["Cu", "4i", 0.3916, 0, 0.443], ["Zn", "2a", 0, 0, 0], ["Zn", "8j", 0.0507, 0.2512, 0.765]]}}, "notes_on_the_results": {"notes": ["No lower state came from starting with parallel spins."]}, "run_times": {"relaxation_and_ground_state": ["The learned potential PET-MAD, first guess at the structure, which DFT may not use (11 atoms): 16 s on 4 vCPUs (AMD EPYC).", "r²SCAN single point, 2 runs (11 atoms): 10 s (160 k-points, light settings) and 26 s (45 k-points, spin-polarised) on 4 vCPUs.", "r²SCAN single point, 3 runs (11 atoms): from 12 s (160 k-points, spin-polarised, light settings) to 19 s (400 k-points) on 16 vCPUs (Intel Xeon), summing to 48 s.", "r²SCAN relaxation (11 atoms, 180 k-points, 6 steps): 27 s on 16 vCPUs (Intel Xeon).", "r²SCAN single point with band energies (11 atoms, 240 k-points, bands at 300 k-points): 45 s on 16 vCPUs (Intel Xeon).", "Together these used 35 vCPU-minutes."]}}